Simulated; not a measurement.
{"formula": "CoPt3O8", "space_group": "R-3m", "property": "magnetocrystalline anisotropy and orbital moments", "method": {"name": "r²SCAN with spin–orbit coupling, by second variation with a local stand-in for r²SCAN's exchange–correlation kernel in the spins' response", "program": "dft", "known_error": "Our tests hardly cover such a crystal, and so don't give its error."}, "notes": ["These values belong to the calculated collinear order, which may well not be the real one, and another order would have others.", "In the calculated order, spins are opposed in all of the Co–Co pairs at 5.51 Å and in none at 6.08 Å. The real crystal's pattern can be another.", "Orbital moments are means over a site's atoms, within atomic spheres, in second variation, and positive where parallel to the atom's spin.", "None of the insulators with first-row d³ or high-spin d⁵ ions that we set against measurement had a measured anisotropy over 0.3 meV per magnetic atom. Where the calculated one was larger, PBE and r²SCAN have differed by as much as a factor of two or three.", "The finest k-mesh has 864 points, with 152 empty bands and a smearing of 0.05 eV.", "The anisotropy is for 0 K, and includes the dipolar energy. We haven't tested the orbital moments against measurements.", "An element's sites are numbered as they come in the structure.", "The remaining notes are on the crystal's structure and ground state.", "Without a U, the gap in r²SCAN+rVV10 of a compound with moments on an open d shell can be several times too narrow.", "r²SCAN+rVV10 can choose the wrong magnetic order, or give one to a crystal that really has none."], "caution": "Some of these results are doubtful; see the notes after them.", "structure": {"cell": {"a": 6.081, "c": 12.753}, "sites": [["Co", "3a", 0, 0, 0], ["Pt", "9e", 0.5, 0, 0], ["O", "6c", 0, 0, 0.2574], ["O", "18h", 0.1587, 0.8413, 0.0718]], "relaxed_in": "r²SCAN+rVV10", "starting_structure": "a calculated one from the Alexandria database"}, "values": {"anisotropy_constant_MJ_per_m3": 0.6, "anisotropy_energy_meV_per_magnetic_atom": 0.51, "easy_axis": "c", "direction_is_clear_of_the_known_error": null, "orbital_moments_μB": {"spins along c": {"Co": 0.018, "Pt": -0.003, "O1": 0.001, "O2": 0.0}, "spins along a": {"Co": 0.057, "Pt": 0.012, "O1": 0.003, "O2": 0.002}}}, "ground_state": {"method": "r²SCAN+rVV10", "program": "dft", "energy_above_hull_meV_per_atom": 98, "magnetic_order": "antiferromagnetic", "kind_of_order_is_decided_in_this_method": false}, "notes_on_the_results": {"notes": ["These values may be far off, even in sign, since it is an insulator whose Co has 3 of one spin's d orbitals, and 2 of the other's, over 80% full.", "Spin–orbit coupling is added to the collinear state by second variation. In r²SCAN the spin moments within atomic spheres are Co ±0.71 μB. Without spin–orbit coupling, and on a rough k-mesh, the gap is about 0.5 eV.", "The easy axis comes out as c. Spins at right angles to it, along a, cost 0.51 meV per magnetic atom more, so K = 0.60 MJ/m³.", "In meV per magnetic atom, the energy along a less that along c is made of +0.51 from spin–orbit coupling in second variation and +0.00 from the dipolar fields of every atom's moment, an anion's too (without a sample's shape). Half the change in each element's spin–orbit energy is Co +0.35, Pt +0.20, O +0.01. That splits what two elements cause together equally between them, and would add up to the first part if second order were exact.", "The DFT code's own check of how the spins respond is poor here, so second variation may be far off a self-consistent result.", "The remaining notes are on the crystal's structure and ground state.", "The magnetic order is undecided, since the lowest states are too close to rank with confidence."]}, "run_times": {"this_property": ["r²SCAN single point with force-theorem magnetic anisotropy, 2 runs (24 atoms, 108 k-points, spin-polarised): 49 s and 1.8 min (864-point k-mesh for the non-self-consistent bands) on 16 vCPUs (AMD EPYC).", "pymatgen, Ewald sums of magnetic dipoles: 1 s on 4 vCPUs (AMD EPYC).", "Together these used 42 vCPU-minutes."]}}